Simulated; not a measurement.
{"material": "amorphous SiO₂/largely crystalline HfO₂ with an oxide layer of 75% Ca and 25% Ti", "family": "dipole layers between amorphous silica and largely crystalline hafnia", "design": {"dopant": "Ti", "codopant": "Ca", "share": 75}, "added_cations_1e14_per_cm2": {"Ca": 5.44, "Ti": 1.81}, "method": "Learned potentials made this structure. NEP89 quenched the two films, and PET-MAD relaxed them, and then, with every mass set to 25 u, melted the middle of the stack at 5000 K, held it at 3200 K for 4.5 ps, cooled it to 1400 K in 9 ps and then to 100 K, and relaxed it. r²SCAN at 500 eV (PAW, Γ point, dipole correction) then relaxed it for up to 12 steps, towards 0.12 eV/Å. Atoms tagged 0 stayed where the potentials put them, and those tagged 2 moved as one body. The undoped stacks' and crystalline oxides' values were calculated beforehand in the DFT code, with the same PAW files. A threshold shift is the vacuum step of a blank, which is the same stack with a layer of HfO₂, less this stack's.", "check_against_measurements": "This method missed its check: for six elements, differences between mean shifts were 0.32 V off, where 0.25 was allowed and predicting no change gives 0.44. That supports a large change's direction, and not its size. The other quantities are unchecked. No measured shift was compared for Ca. Measured with Ti alone, in other stacks: about +0.25 V for 1 nm of its oxide (Maeng et al., Applied Physics Letters 96, 082905, 2010).", "limits": "There is no silicon channel, gate metal or fixed charge, and the layer was put at the interface by hand. The potentials have no explicit long-range electrostatics. PET-MAD's energies favour large dipoles more than r²SCAN's do, so it probably exaggerates differences between layers. The slab's free faces can set its gap. The melt's height is fixed by an assumed volume for each oxide, which the added thickness mostly repeats.", "note": "This is one small glass. Its step scatters from glass to glass by 0.6 to 1.2 V, depending on the layer, so only the mean of many is a prediction. A state's shares are as the DFT code divides it among the atoms, and another division would give other shares.", "zero_of_the_shifts": "The blank only adds HfO₂ to HfO₂, which should shift nothing, yet its vacuum step lies 0.26 ± 0.05 V from that of the stack with no layer, for an unknown cause. So the zero of these shifts is unsure by about that much, and those from the blank were mostly more negative than the measured ones.", "threshold_shift_of_all_cells_V": {"mean": -0.563, "standard_error": 0.072, "cells": 128, "mean_from_the_stack_with_no_layer": -0.298}, "r2SCAN": {"vacuum_step_hafnia_less_silica_eV": -1.627, "slab_gap_eV": 3.458, "highest_filled_state_shares": {"Si": 0.04, "O": 0.94, "Hf": 0.0, "Ca": 0.02, "Ti": 0.0}, "lowest_empty_state_shares": {"Si": 0.01, "O": 0.2, "Hf": 0.02, "Ca": 0.01, "Ti": 0.76}, "threshold_shift_V": -0.29, "largest_force_left_eV_per_angstrom": 0.086, "dopants": {"Ca": {"effective_coordination_number": 4.35, "oxygen_bond_angstrom": 2.311, "share_of_its_oxygens_on_Si": 0.65, "share_of_its_oxygens_on_Hf": 0.4}, "Ti": {"effective_coordination_number": 4.02, "oxygen_bond_angstrom": 1.848, "share_of_its_oxygens_on_Si": 0.56, "share_of_its_oxygens_on_Hf": 0.33}}, "Si_O_Si_bridges": 40, "oxygens_on_one_Si": 16, "O_O_bonds": 0}, "structure_from_the_learned_potentials": {"cell_angstrom": [10.5, 10.5, 29.0], "elements": "Si Si O O Si O Si O O O O O Si O O O Si O O O O Si O O Si O O O O O Si O O O O O O Si O O Si O O O Si O O O O O O Si O Si O O O Si O Si Si O Si Si Si Si Si O Si O Si O O O O Hf O Hf O O Hf O O Hf Hf Hf O Hf Hf O Hf O O O O O O O O Hf Hf O O O Hf Hf O Hf O O O O O Hf O O Hf Hf O O O Hf O O O O O Hf O O O Hf Hf O O O O Hf Hf Hf O O O O Ca Ca O O Ca O O Ti O Ca O O Ca O Ca O Ti O", "tags": "111011001010100101001111001110011000111011100111001000000111101000000110222122221111121121111222212122212212221121122211112111211122212211212121111111111111111111", "positions_angstrom": [[0.216, 8.878, 10.165], [2.396, 4.361, 10.648], [9.724, 7.62, 10.095], [8.092, 8.083, 7.9], [0.276, 2.996, 9.224], [5.613, 9.671, 12.132], [3.524, 4.917, 7.926], [3.116, 3.634, 6.982], [1.595, 8.676, 9.35], [4.098, 6.416, 5.434], [5.624, 3.75, 15.44], [0.769, 2.7, 6.005], [1.815, 10.14, 12.25], [2.774, 8.664, 6.404], [2.64, 6.227, 7.567], [9.248, 2.927, 13.197], [5.498, 5.743, 6.066], [0.87, 4.352, 9.983], [1.29, 6.825, 5.478], [4.812, 10.078, 5.998], [3.044, 9.218, 12.865], [4.673, 5.72, 11.84], [0.622, 9.12, 11.737], [2.571, 0.155, 10.834], [6.309, 0.128, 6.192], [5.06, 5.32, 7.573], [3.959, 8.483, 10.488], [3.045, 5.66, 11.5], [3.434, 4.396, 9.421], [6.863, 2.955, 7.636], [2.055, 2.389, 6.961], [5.419, 1.926, 9.697], [3.583, 10.394, 15.836], [10.346, 6.828, 7.819], [1.585, 2.335, 8.519], [8.13, 5.674, 8.914], [5.025, 4.571, 12.925], [9.004, 4.515, 13.005], [7.918, 5.164, 14.132], [6.619, 6.899, 6.01], [9.141, 0.855, 10.234], [9.962, 10.152, 9.512], [4.831, 7.176, 12.56], [3.594, 10.123, 8.433], [2.75, 7.057, 6.173], [8.276, 4.97, 11.559], [5.784, 5.488, 10.656], [8.48, 0.137, 11.55], [6.418, 1.572, 5.433], [9.166, 7.465, 5.578], [7.981, 1.533, 9.449], [3.431, 10.082, 6.827], [10.021, 4.987, 6.068], [7.791, 7.989, 6.293], [2.642, 0.963, 6.463], [6.151, 4.342, 5.459], [6.517, 0.387, 7.777], [3.364, 8.811, 16.286], [1.193, 0.777, 13.143], [2.945, 9.477, 9.719], [4.569, 3.63, 14.158], [9.66, 3.036, 7.988], [7.39, 5.841, 10.508], [9.029, 7.041, 8.74], [10.364, 6.546, 6.208], [6.956, 3.012, 6.002], [6.589, 1.735, 8.663], [8.534, 3.008, 5.606], [9.867, 3.431, 6.413], [10.454, 5.21, 13.25], [4.357, 8.64, 12.064], [7.341, 9.453, 5.74], [5.934, 7.33, 23.561], [8.326, 9.078, 21.554], [3.126, 0.329, 23.508], [2.737, 4.2, 16.712], [5.605, 2.079, 21.75], [9.743, 0.325, 22.039], [5.933, 0.33, 23.561], [3.076, 9.08, 21.551], [0.479, 7.398, 17.307], [3.696, 2.34, 17.257], [9.651, 5.907, 17.929], [4.245, 2.017, 19.215], [10.284, 3.923, 17.642], [7.077, 9.078, 23.138], [1.851, 7.346, 19.062], [8.102, 1.895, 19.409], [4.492, 7.329, 22.034], [7.084, 7.616, 19.108], [3.15, 9.085, 19.245], [7.79, 0.54, 15.413], [4.415, 8.589, 17.578], [5.605, 5.578, 21.749], [3.076, 2.08, 21.552], [0.684, 0.326, 23.564], [3.076, 5.582, 21.552], [9.182, 3.847, 19.623], [8.374, 3.83, 23.513], [8.299, 5.786, 19.429], [1.829, 5.576, 23.139], [5.933, 3.83, 23.563], [0.354, 9.078, 21.751], [1.205, 2.804, 16.507], [7.079, 5.578, 23.139], [1.829, 2.077, 23.139], [3.276, 7.618, 15.287], [7.078, 2.078, 23.139], [0.684, 3.827, 23.567], [3.124, 3.829, 23.507], [6.716, 6.556, 16.218], [4.344, 7.265, 19.832], [8.326, 2.08, 21.555], [5.618, 6.778, 18.0], [1.626, 4.298, 18.669], [3.126, 7.329, 23.51], [9.741, 7.327, 22.039], [4.493, 3.83, 22.035], [4.486, 0.108, 19.939], [8.578, 4.031, 16.466], [7.578, 0.08, 18.352], [2.896, 5.621, 19.505], [0.354, 5.577, 21.752], [9.396, 0.345, 20.016], [6.688, 5.157, 18.459], [9.522, 7.384, 20.0], [0.353, 2.077, 21.754], [9.034, 0.266, 16.862], [4.117, 3.886, 19.956], [2.373, 0.526, 18.721], [0.685, 7.327, 23.564], [1.83, 9.076, 23.138], [9.742, 3.826, 22.04], [9.409, 2.008, 17.843], [8.375, 7.329, 23.514], [8.375, 0.328, 23.512], [0.265, 0.395, 15.903], [8.467, 9.075, 19.446], [4.493, 0.33, 22.036], [2.004, 0.853, 16.808], [5.604, 9.08, 21.748], [0.06, 7.658, 15.431], [8.326, 5.581, 21.554], [3.926, 5.546, 17.718], [8.509, 7.299, 14.831], [1.112, 3.063, 13.367], [6.195, 2.217, 18.937], [2.555, 3.125, 11.639], [1.596, 6.5, 14.268], [7.346, 7.461, 10.903], [1.974, 9.042, 17.199], [7.155, 4.793, 15.798], [10.231, 2.055, 10.442], [5.574, 1.224, 15.704], [4.619, 2.078, 13.783], [1.226, 5.503, 16.434], [9.321, 0.686, 13.668], [8.056, 8.819, 13.371], [4.35, 1.701, 11.495], [9.539, 8.886, 17.691], [7.394, 9.069, 11.834], [3.088, 4.153, 14.68]]}, "structure_after_r2SCAN": {"cell_angstrom": [10.5, 10.5, 29.0], "elements": "Si Si O O Si O Si O O O O O Si O O O Si O O O O Si O O Si O O O O O Si O O O O O O Si O O Si O O O Si O O O O O O Si O Si O O O Si O Si Si O Si Si Si Si Si O Si O Si O O O O Hf O Hf O O Hf O O Hf Hf Hf O Hf Hf O Hf O O O O O O O O Hf Hf O O O Hf Hf O Hf O O O O O Hf O O Hf Hf O O O Hf O O O O O Hf O O O Hf Hf O O O O Hf Hf Hf O O O O Ca Ca O O Ca O O Ti O Ca O O Ca O Ca O Ti O", "tags": "111011001010100101001111001110011000111011100111001000000111101000000110222122221111121121111222212122212212221121122211112111211122212211212121111111111111111111", "positions_angstrom": [[0.254, 8.873, 10.141], [2.316, 4.367, 10.605], [9.696, 7.665, 10.088], [8.092, 8.083, 7.9], [0.267, 2.996, 9.211], [5.706, 9.486, 12.19], [3.524, 4.917, 7.926], [3.116, 3.634, 6.982], [1.636, 8.606, 9.346], [4.098, 6.416, 5.434], [5.464, 3.477, 15.309], [0.769, 2.7, 6.005], [1.867, 10.012, 12.27], [2.774, 8.664, 6.404], [2.64, 6.227, 7.567], [9.037, 2.687, 13.132], [5.498, 5.743, 6.066], [0.813, 4.394, 9.91], [1.29, 6.825, 5.478], [4.812, 10.078, 5.998], [3.102, 9.083, 12.835], [4.613, 5.593, 11.796], [0.657, 9.039, 11.722], [2.584, 0.066, 10.847], [6.309, 0.128, 6.192], [5.06, 5.32, 7.573], [4.041, 8.438, 10.454], [2.968, 5.627, 11.492], [3.4, 4.395, 9.416], [6.863, 2.955, 7.636], [2.055, 2.389, 6.961], [5.4, 1.938, 9.653], [3.351, 9.954, 15.681], [10.346, 6.828, 7.819], [1.585, 2.335, 8.519], [8.13, 5.674, 8.914], [4.893, 4.358, 12.812], [8.824, 4.285, 12.965], [7.801, 4.946, 14.134], [6.619, 6.899, 6.01], [9.164, 0.84, 10.21], [10.059, 10.181, 9.485], [4.845, 7.024, 12.533], [3.594, 10.123, 8.433], [2.75, 7.057, 6.173], [8.13, 4.796, 11.521], [5.711, 5.388, 10.595], [8.51, 0.05, 11.475], [6.418, 1.572, 5.433], [9.166, 7.465, 5.578], [7.986, 1.512, 9.438], [3.431, 10.082, 6.827], [10.021, 4.987, 6.068], [7.791, 7.989, 6.293], [2.642, 0.963, 6.463], [6.151, 4.342, 5.459], [6.517, 0.387, 7.777], [3.116, 8.369, 16.093], [1.236, 0.609, 13.212], [2.986, 9.411, 9.712], [4.434, 3.373, 14.019], [9.66, 3.036, 7.988], [7.325, 5.728, 10.462], [9.029, 7.041, 8.74], [10.364, 6.546, 6.208], [6.956, 3.012, 6.002], [6.589, 1.735, 8.663], [8.534, 3.008, 5.606], [9.867, 3.431, 6.413], [10.317, 4.912, 13.092], [4.423, 8.508, 12.046], [7.341, 9.453, 5.74], [5.49, 6.757, 23.355], [7.882, 8.506, 21.348], [2.682, -0.244, 23.302], [2.399, 3.779, 16.478], [5.161, 1.507, 21.544], [9.299, -0.247, 21.833], [5.489, -0.242, 23.355], [2.632, 8.508, 21.345], [0.159, 6.863, 17.098], [3.354, 1.902, 17.016], [9.331, 5.32, 17.699], [3.836, 1.476, 18.979], [9.909, 3.295, 17.465], [6.633, 8.506, 22.932], [1.474, 6.837, 18.871], [7.687, 1.311, 19.219], [4.048, 6.757, 21.828], [6.664, 6.966, 18.986], [2.79, 8.54, 19.037], [7.524, 0.037, 15.265], [4.13, 8.099, 17.406], [5.161, 5.006, 21.543], [2.632, 1.508, 21.346], [0.24, -0.246, 23.358], [2.632, 5.01, 21.346], [8.76, 3.28, 19.436], [7.93, 3.258, 23.307], [7.959, 5.227, 19.183], [1.385, 5.004, 22.933], [5.489, 3.258, 23.357], [-0.09, 8.506, 21.545], [0.862, 2.38, 16.242], [6.635, 5.006, 22.933], [1.385, 1.505, 22.933], [3.1, 7.216, 15.05], [6.634, 1.506, 22.933], [0.24, 3.255, 23.361], [2.68, 3.257, 23.301], [6.36, 6.307, 16.021], [3.933, 6.749, 19.643], [7.882, 1.508, 21.349], [5.268, 6.29, 17.714], [1.253, 3.838, 18.412], [2.682, 6.757, 23.304], [9.297, 6.754, 21.833], [4.049, 3.258, 21.829], [4.073, -0.439, 19.737], [8.344, 3.404, 16.204], [7.177, -0.489, 18.148], [2.533, 5.108, 19.298], [-0.09, 5.005, 21.546], [8.971, -0.252, 19.814], [6.506, 4.626, 17.886], [9.115, 6.811, 19.781], [-0.091, 1.505, 21.548], [8.725, -0.309, 16.714], [3.713, 3.329, 19.745], [2.04, 0.082, 18.452], [0.241, 6.755, 23.358], [1.386, 8.504, 22.932], [9.298, 3.254, 21.834], [9.067, 1.422, 17.716], [7.931, 6.757, 23.308], [7.931, -0.245, 23.306], [-0.055, -0.093, 15.757], [8.015, 8.492, 19.245], [4.049, -0.242, 21.83], [1.726, 0.417, 16.545], [5.16, 8.508, 21.542], [-0.297, 7.275, 15.267], [7.882, 5.009, 21.348], [3.638, 5.025, 17.554], [8.083, 7.141, 14.732], [0.923, 2.865, 13.174], [5.798, 1.656, 18.699], [2.429, 3.086, 11.536], [1.305, 6.292, 14.044], [7.305, 7.33, 10.866], [1.708, 8.531, 16.992], [6.966, 4.45, 15.817], [10.233, 2.063, 10.444], [5.347, 0.848, 15.51], [4.523, 1.829, 13.614], [1.069, 5.22, 16.182], [9.222, 0.446, 13.656], [8.226, 8.665, 13.208], [4.222, 1.735, 11.351], [9.117, 8.297, 17.513], [7.46, 8.949, 11.731], [2.922, 3.798, 14.511]]}, "run_times": ["melt and quench of 2 cells with the learned potential PET-MAD, 64 runs (162 atoms): 3,599 to 6,695 s each on 4 vCPUs (AMD EPYC, Intel Xeon).", "r²SCAN relaxation, 128 runs (162 atoms): 122 to 796 s each on 16 vCPUs (AMD EPYC, Intel Xeon).", "HSE06 single point, 4 runs (162 atoms): 448 to 781 s each on 16 vCPUs (AMD EPYC, Intel Xeon)."]}